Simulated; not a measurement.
{"conductor": "Rh (fcc)", "boundary": "Σ9 (221)[1-10] symmetric tilt boundary", "disorientation_deg": 38.9, "guest": "P", "series": ["The resistance that guests add to the Σ9 (221)[1-10] symmetric tilt boundary of Rh (fcc)", "The resistance that P adds to conductors' grain boundaries"], "method": "Landauer transmission at zero bias between two semi-infinite perfect crystals, from plane-wave PAW DFT in our DFT code, in r²SCAN, PBEsol and LAK (the meta-GGA of Lebeda, Aschebrock and Kümmel), all on one structure. The junction's potential comes from a slab of 79 atoms, with about 15 Å or more of each crystal, k-points that span 38 Å or more, a Gaussian smearing of 0.1 eV and no search for lower electronic states. Each crystal's potential comes from a bulk run of its own. The plane waves fade out smoothly around 450 eV in r²SCAN, 360 eV in PBEsol and 570 eV in LAK. The conductance per area, G, is averaged over the electrons' energies at 300 K, with the atoms at rest, and is summed over 744 inequivalent k-points in r²SCAN, which the program refined. With G₁ and G₂ the perfect crystals' ballistic conductances, the specific resistance is 1/G − (1/G₁ + 1/G₂)/2, a formula that takes the arriving electrons' directions to be randomised. 1 fΩ m² is 10⁻¹⁵ Ω m². Those sizes and methods are of the cell with 4.62 guests per nm². The clean boundary has the same cutoffs, in its own repeat.", "structure_found_by": "The clean boundary is flat, ordered and at 0 K. 1,850 trials on interatomic potentials, ranked by the learned potential PET-MAD, proposed its forms. r²SCAN relaxed the best in a periodic bicrystal, whose boundaries are about 12 Å apart, and this is the lowest that ended soundly, or the simplest that ties with it. It was then set between two perfect crystals at r²SCAN's lattice, which were held at the offset of that bicrystal's grains, and r²SCAN relaxed the 19 Å between them again, in a slab with about 7 Å or more of each. At 1.15 guests per nm², a learned potential proposed the guest's sites, r²SCAN relaxed 7 of them, and the lowest sound one was taken. Each denser cell starts from that site in a smaller repeat, with no new search, so it needn't be the lowest form at its coverage, and whether it would form wasn't calculated. Every cell was relaxed as a bicrystal with guests at one of its two boundaries, whose grains could part and slide, and then between perfect crystals as the clean one was. The guests are an ordered array, and not a random one. The dilute guest had no moment over 0.1 μB, so no cell has spin.", "tests": "On 15 ordered grain boundaries in 11 conductors, 25 Å of each crystal in the slab changed the resistance by at most 0.5%. Relaxing a region about 10 Å thicker around each of those boundaries changed its resistance by at most 2%. As a second code, SIESTA with TBtrans repeated 200 of our smaller ordered boundaries in PBEsol, on the same structures and by the same formula. Of those, 95 had a guest, and 183 were drawn at random. It gave no result on 2 more. Our DFT code's whole resistance differed from SIESTA's by a median 1.3%, and by at most 20%. In seven null tests, in which the guest was the host's own atom in a shaken supercell, the resistance came within 1.5% of the clean boundary's, and our margin for a real change is twice that. Without the refined run, what the guests add in the main method moved by a median 0.2% of the clean boundary's resistance, and by at most 3%, in 51 cells of 19 cases. A null test at copper's coherent twin was then 3.6% off, so without that run the margin is 7% at a boundary that reflects under a tenth.", "lab_check": "We found no usable measurement of what a known amount of an impurity adds to a boundary's resistance. On elemental metals' clean boundaries this method missed its lab check, as in earlier studies, since real polycrystals resisted up to several times as much.", "the_dilute_site": {"about": "In r²SCAN, PBEsol and RPBE, on r²SCAN's structures, scaled to each method's lattice, at a fixed length and at 0 K. A negative energy favours the boundary over the guest's lowest site in the bulk. In 20 tests, twice the area moved such an energy by about 0.04 eV on average (3 to 6% of the mean size), and by 0.2 eV at most. The lab check above isn't of these energies.", "sort": "an added atom", "distance_from_the_boundary's_plane_A": 0.47, "segregation_energy_eV": {"r²SCAN": -1.75, "PBEsol": -1.65, "RPBE": -1.67}}, "by_coverage": [{"guests_per_nm2": 1.15, "guests'_spacing_along_their_rows_and_between_those_A": [9.7, 9.0], "doubts": ["Some of these results are doubtful; see the notes after them."], "results": {"r²SCAN": {"specific_resistance_fOhm_m2": 0.435, "conductance_per_fOhm_m2": 1.139, "perfect_crystal's_ballistic_conductance_per_fOhm_m2": 2.26, "percent_of_channels_reflected": 49.5, "program's_estimate_of_the_k_sum's_error_in_the_conductance_percent": 0.9}, "PBEsol": {"specific_resistance_fOhm_m2": 0.438, "conductance_per_fOhm_m2": 1.132, "perfect_crystal's_ballistic_conductance_per_fOhm_m2": 2.25, "percent_of_channels_reflected": 49.6, "program's_estimate_of_the_k_sum's_error_in_the_conductance_percent": 0.8}, "LAK": {"specific_resistance_fOhm_m2": 0.427, "conductance_per_fOhm_m2": 1.153, "perfect_crystal's_ballistic_conductance_per_fOhm_m2": 2.27, "percent_of_channels_reflected": 49.3, "program's_estimate_of_the_k_sum's_error_in_the_conductance_percent": 0.9}}, "clean_boundary's_specific_resistance_fOhm_m2": {"r²SCAN": 0.404, "PBEsol": 0.407, "LAK": 0.397}, "added_resistance_fOhm_m2": {"r²SCAN": 0.031, "PBEsol": 0.031, "LAK": 0.031}, "added_as_percent_of_the_clean": {"r²SCAN": 8, "PBEsol": 8, "LAK": 8}, "agreement": "All 3 methods with a value have it raise the resistance, by 8%.", "in_r²SCAN": {"guest's_neighbours_within_1.25_times_its_shortest_bonds_A": {"Rh": [2.2, 2.24, 2.24, 2.33, 2.37, 2.37, 2.56, 2.56]}, "widening_over_the_clean_boundary_A": 0.12, "grains'_slide_from_the_start_A": 0.03, "largest_change_in_a_distance_under_3.5_A_from_the_start_A": 0.04, "guest's_Bader_charge_e": 0.18}, "notes_on_the_results": {"doubts": ["In r²SCAN and PBEsol and LAK this cell or the clean one lacks the second, refined self-consistent run, so their difference is less sure."]}}, {"guests_per_nm2": 2.31, "guests'_spacing_along_their_rows_and_between_those_A": [5.4, 8.1], "doubts": ["Some of these results are doubtful; see the notes after them."], "results": {"r²SCAN": {"specific_resistance_fOhm_m2": 0.482, "conductance_per_fOhm_m2": 1.08, "perfect_crystal's_ballistic_conductance_per_fOhm_m2": 2.26, "percent_of_channels_reflected": 52.1, "program's_estimate_of_the_k_sum's_error_in_the_conductance_percent": 0.8}, "PBEsol": {"specific_resistance_fOhm_m2": 0.484, "conductance_per_fOhm_m2": 1.075, "perfect_crystal's_ballistic_conductance_per_fOhm_m2": 2.24, "percent_of_channels_reflected": 52.1, "program's_estimate_of_the_k_sum's_error_in_the_conductance_percent": 0.8}, "LAK": {"specific_resistance_fOhm_m2": 0.476, "conductance_per_fOhm_m2": 1.092, "perfect_crystal's_ballistic_conductance_per_fOhm_m2": 2.27, "percent_of_channels_reflected": 52.0, "program's_estimate_of_the_k_sum's_error_in_the_conductance_percent": 0.7}}, "clean_boundary's_specific_resistance_fOhm_m2": {"r²SCAN": 0.404, "PBEsol": 0.407, "LAK": 0.397}, "added_resistance_fOhm_m2": {"r²SCAN": 0.078, "PBEsol": 0.077, "LAK": 0.079}, "added_as_percent_of_the_clean": {"r²SCAN": 19, "PBEsol": 19, "LAK": 20}, "agreement": "All 3 methods with a value have it raise the resistance, by 19% to 20%.", "in_r²SCAN": {"guest's_neighbours_within_1.25_times_its_shortest_bonds_A": {"Rh": [2.22, 2.25, 2.25, 2.36, 2.38, 2.38, 2.54, 2.54]}, "widening_over_the_clean_boundary_A": 0.24, "grains'_slide_from_the_start_A": 0.08, "largest_change_in_a_distance_under_3.5_A_from_the_start_A": 0.22, "guest's_Bader_charge_e": 0.15}, "notes_on_the_results": {"doubts": ["In r²SCAN and PBEsol and LAK this cell or the clean one lacks the second, refined self-consistent run, so their difference is less sure."]}}, {"guests_per_nm2": 4.62, "guests'_spacing_along_their_rows_and_between_those_A": [2.7, 8.1], "doubts": ["Some of these results are doubtful; see the notes after them."], "results": {"r²SCAN": {"specific_resistance_fOhm_m2": 0.517, "conductance_per_fOhm_m2": 1.041, "perfect_crystal's_ballistic_conductance_per_fOhm_m2": 2.26, "percent_of_channels_reflected": 53.9, "program's_estimate_of_the_k_sum's_error_in_the_conductance_percent": 0.8}, "PBEsol": {"specific_resistance_fOhm_m2": 0.519, "conductance_per_fOhm_m2": 1.036, "perfect_crystal's_ballistic_conductance_per_fOhm_m2": 2.24, "percent_of_channels_reflected": 53.8, "program's_estimate_of_the_k_sum's_error_in_the_conductance_percent": 0.7}, "LAK": {"specific_resistance_fOhm_m2": 0.517, "conductance_per_fOhm_m2": 1.046, "perfect_crystal's_ballistic_conductance_per_fOhm_m2": 2.28, "percent_of_channels_reflected": 54.0, "program's_estimate_of_the_k_sum's_error_in_the_conductance_percent": 0.8}}, "clean_boundary's_specific_resistance_fOhm_m2": {"r²SCAN": 0.404, "PBEsol": 0.407, "LAK": 0.397}, "added_resistance_fOhm_m2": {"r²SCAN": 0.113, "PBEsol": 0.112, "LAK": 0.12}, "added_as_percent_of_the_clean": {"r²SCAN": 28, "PBEsol": 27, "LAK": 30}, "agreement": "All 3 methods with a value have it raise the resistance, by 27% to 30%.", "in_r²SCAN": {"guest's_neighbours_within_1.25_times_its_shortest_bonds_A": {"Rh": [2.24, 2.29, 2.29, 2.36, 2.39, 2.39, 2.61, 2.61], "P": [2.69, 2.69]}, "widening_over_the_clean_boundary_A": 0.41, "grains'_slide_from_the_start_A": 0.06, "largest_change_in_a_distance_under_3.5_A_from_the_start_A": 0.31, "guest's_Bader_charge_e": 0.18}, "notes_on_the_results": {"doubts": ["In r²SCAN and PBEsol and LAK this cell or the clean one lacks the second, refined self-consistent run, so their difference is less sure."]}}], "the_boundary": {"about": "In r²SCAN, for the clean boundary in the periodic bicrystal. A bond joins atoms within 3.24 Å. An atom is disturbed if its neighbours lie, as a root mean square, over a tenth of the shortest bond from their places in either grain.", "lattice_constants_A": [3.801, 3.801, 3.801], "energy_J_m2": 1.179, "excess_volume_A3_per_A2": 0.27, "repeat's_area_A2": 21.7, "the_boundary's_plane_is": "a glide plane", "disturbed_atoms_per_nm2": 36.9, "net_bonds_missing_per_nm2": 27.7, "shortest_distances_A": {"bicrystal": {"Rh–Rh": 2.49}, "bulk": {"Rh–Rh": 2.69}}}, "structure_at_4.62_guests_per_nm2": {"guest's_place_among_the_atoms_between_counted_from_0": 15, "repeat_in_the_plane_A": [[2.6874, 0.0, 0.0], [0.0, 8.0623, 0.0]], "lower_crystal": {"fills_the_heights_below_A": 2.662, "vectors_A": [[-2.6874, 0.0, 0.0], [0.0, -8.0623, 0.0], [1.3437, 2.2395, 0.6334]], "atoms_A": [["Rh", 2.015, 6.039, 6.146]]}, "atoms_between_A": [["Rh", 0.671, 2.901, 2.976], ["Rh", 2.015, 5.141, 3.614], ["Rh", 0.671, 7.37, 4.247], ["Rh", 2.015, 1.55, 4.868], ["Rh", 0.671, 3.803, 5.506], ["Rh", 2.015, 6.036, 6.166], ["Rh", 0.671, 0.222, 6.769], ["Rh", 2.015, 2.453, 7.383], ["Rh", 0.671, 4.69, 8.055], ["Rh", 2.015, 6.941, 8.67], ["Rh", 0.671, 1.109, 9.295], ["Rh", 2.015, 3.316, 9.957], ["Rh", 0.671, 5.649, 10.694], ["Rh", 2.015, 7.927, 11.192], ["Rh", 0.671, 1.948, 12.009], ["P", 2.014, 4.183, 12.024], ["Rh", 2.015, 6.276, 13.103], ["Rh", 0.671, 3.87, 13.852], ["Rh", 2.015, 1.555, 14.356], ["Rh", 0.671, 7.432, 15.044], ["Rh", 2.015, 5.221, 15.74], ["Rh", 0.671, 2.934, 16.349], ["Rh", 2.015, 0.721, 16.942], ["Rh", 0.671, 6.552, 17.603], ["Rh", 2.015, 4.283, 18.225], ["Rh", 0.671, 2.049, 18.873], ["Rh", 2.015, 7.883, 19.503], ["Rh", 0.671, 5.64, 20.116], ["Rh", 2.015, 3.404, 20.76], ["Rh", 0.671, 1.166, 21.392], ["Rh", 2.014, 6.982, 22.029]], "upper_crystal": {"fills_the_heights_above_A": 22.343, "vectors_A": [[2.6874, 0.0, 0.0], [0.0, 8.0623, 0.0], [-1.3437, -2.2395, 0.6334]], "atoms_A": [["Rh", 0.671, 2.061, 18.859]]}}, "run_times": ["r²SCAN relaxation between two leads, in our DFT code (52 atoms): 14 s on one H200.", "r²SCAN relaxation of a bicrystal and its third vector, in our DFT code, 4 runs (76 to 153 atoms): 35 to 387 s each on 32 vCPUs (AMD EPYC, AMD EPYC 9755, Intel Xeon).", "r²SCAN relaxation between two leads, in our DFT code, 3 runs (53 to 201 atoms): 151 to 1,247 s each on 32 vCPUs (Intel Xeon).", "r²SCAN transmission in our DFT code, 2 runs (78 to 305 atoms): 41 to 375 s each on one H100.", "PBEsol transmission in our DFT code (305 atoms): 387 s on one H100.", "LAK transmission in our DFT code (305 atoms): 419 s on one H100.", "PBEsol transmission in our DFT code, 3 runs (78 to 157 atoms): 831 to 2,792 s each on 32 vCPUs (AMD EPYC 9755, Intel Xeon).", "LAK transmission in our DFT code, 3 runs (78 to 157 atoms): 751 to 2,303 s each on 32 vCPUs (AMD EPYC, Intel Xeon).", "r²SCAN transmission in our DFT code, 2 runs (79 to 157 atoms): 1,314 to 1,973 s each on 32 vCPUs (AMD EPYC, Intel Xeon).", "r²SCAN relaxation of a bicrystal and its third vector, in our DFT code, 2 runs (38 to 39 atoms): 23 to 140 s each on 16 vCPUs (AMD EPYC, AMD EPYC 9755)."]}